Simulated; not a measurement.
{"series": "Capture at the levels of v_Ga in zinc-blende GaP", "what_changes": "the charge", "about": "These values are gathered from the members' own records, and the series may have further members that aren't given here. A pair of members is compared in the methods that have both. The methods disagree on it if two put it in opposite orders, each by more than any stated margin, and it's otherwise too close to tell if one is within that margin. Signs are counted likewise. A percentage is null where the mean size is within the margin. Agreement between methods doesn't show that they're right.", "quantities": [{"quantity": "the level above the valence band, in eV", "methods_and_checks": ["DFT, in supercells of 120 to 224 sites, with the screened hybrid HSE06, r²SCAN with 1/ε∞ of exact exchange (DD-r²SCAN), the middle-range hybrid HISS and plain r²SCAN. Each has its own band edges and its own curves, along the line between the two charges' minima. A small v is a vacancy. HSE06's levels passed their lab check, missing 55 measured ones, mostly in Si, Ge and GaN, by 0.13 eV on average (10% of the gap), while HISS's and r²SCAN's failed it. HSE06's differences within a host missed by 0.14 eV, nearly their own mean size, its only three in oxides were about 0.4 eV too shallow, and no gate oxide or silicon nitride was checked."], "members": [{"member": "(0/-1)", "note": "Its own record has further notes.", "HSE06": 0.52, "DD-r²SCAN": 0.57, "HISS": 0.73, "r²SCAN": 0.3}, {"member": "(-1/-2)", "note": "Its own record has further notes.", "HSE06": 0.82, "DD-r²SCAN": 0.89, "HISS": 1.08, "r²SCAN": 0.64}, {"member": "(-2/-3)", "HSE06": 1.12, "DD-r²SCAN": 1.19, "HISS": 1.41}]}, {"quantity": "the mean of the two charges' relaxation energies, in eV", "methods_and_checks": ["DFT, in supercells of 120 to 224 sites, with the screened hybrid HSE06, r²SCAN with 1/ε∞ of exact exchange (DD-r²SCAN), the middle-range hybrid HISS and plain r²SCAN. Each has its own band edges and its own curves, along the line between the two charges' minima. A small v is a vacancy. These missed their lab check: 20 in HSE06, mostly in GaN, were too large by 0.17 eV on average (53% of their mean), as an offset and not a factor, though changes within a host were good to 28%."], "members": [{"member": "(0/-1)", "note": "Its own record has further notes.", "HSE06": 0.26, "DD-r²SCAN": 0.26, "HISS": 0.33}, {"member": "(-1/-2)", "note": "Its own record has further notes.", "HSE06": 0.21, "DD-r²SCAN": 0.21, "HISS": 0.32, "r²SCAN": 0.15}, {"member": "(-2/-3)", "HSE06": 0.25, "DD-r²SCAN": 0.25, "HISS": 0.33, "r²SCAN": 0.17}]}, {"quantity": "the classical barrier to capturing an electron, in eV, where the level is in the gap and the curves give one under 2.5", "methods_and_checks": ["DFT, in supercells of 120 to 224 sites, with the screened hybrid HSE06, r²SCAN with 1/ε∞ of exact exchange (DD-r²SCAN), the middle-range hybrid HISS and plain r²SCAN. Each has its own band edges and its own curves, along the line between the two charges' minima. A small v is a vacancy. These missed their lab check: half of 16 in HSE06 were 0.12 to 2.3 eV where the measured activation energy is under 0.09, so a high one doesn't show that the real capture is slow."], "members": [{"member": "(0/-1)", "note": "Its own record has further notes. HSE06's, DD-r²SCAN's and r²SCAN's rest on an extended curve."}, {"member": "(-1/-2)", "note": "Its own record has further notes. HSE06's is 1.6 to over 2.5, by where the extension begins. HISS's rests on an extended curve. In HSE06 the range of the electron's barrier includes an extension from a point at which two orbitals seem to mix, which tends to be too high."}, {"member": "(-2/-3)", "note": "HSE06's, DD-r²SCAN's, HISS's and r²SCAN's rest on an extended curve."}]}, {"quantity": "the classical barrier to capturing a hole, in eV, where the level is in the gap and the curves give one under 2.5", "methods_and_checks": ["DFT, in supercells of 120 to 224 sites, with the screened hybrid HSE06, r²SCAN with 1/ε∞ of exact exchange (DD-r²SCAN), the middle-range hybrid HISS and plain r²SCAN. Each has its own band edges and its own curves, along the line between the two charges' minima. A small v is a vacancy. These missed their lab check: half of 16 in HSE06 were 0.12 to 2.3 eV where the measured activation energy is under 0.09, so a high one doesn't show that the real capture is slow."], "members": [{"member": "(0/-1)", "note": "Its own record has further notes. HSE06's, DD-r²SCAN's, HISS's and r²SCAN's rest on an extended curve.", "r²SCAN": 0.03}, {"member": "(-1/-2)", "note": "Its own record has further notes. HSE06's and r²SCAN's rest on an extended curve."}, {"member": "(-2/-3)", "note": "HSE06's, DD-r²SCAN's and HISS's rest on an extended curve."}]}]}